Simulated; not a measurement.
{"material": "amorphous B₆₃Si₂₀Ba₁₇ oxide", "nominal_atomic_percent": {"B": 25.05, "Ba": 6.76, "O": 60.24, "Si": 7.95}, "how_its_cells_were_made": "The learned potential PET-MAD-S 1.6 cooled 6 melts of about 101 atoms (starting temperature 3000 to 4200 K) at 82 to 120 K/ps, with its pressure corrected to DFT's, to 45% of their starting temperature, and then to 300 K in a few ps. VASP, in r²SCAN+rVV10 without spin, then relaxed each glass's atoms and volume at 0 K. Springs kept the hot anions from pairing. So fast a quench leaves more disorder than a real glass has, and the composition may really crystallise or unmix.", "cell": "Number 2 of 6. One cell's values scatter about the glass's.", "atoms_in_the_cell": {"B": 24, "Ba": 7, "O": 59, "Si": 8}, "structure": {"method": "A learned potential's quench, last relaxed in r²SCAN+rVV10 by our DFT code.", "cubic_cell_side_angstrom": 11.338, "positions_angstrom": {"B": [[10.11, 8.57, 7.7], [5.32, 11.17, 6.55], [4.6, 5.2, 9.5], [2.75, 3.45, 3.68], [5.78, 8.83, 6.1], [1.04, 3.14, 5.46], [1.54, 0.4, 10.96], [10.67, 0.79, 2.43], [4.66, 0.23, 2.95], [9.59, 0.55, 7.22], [5.0, 2.23, 6.78], [6.05, 1.73, 1.54], [2.8, 6.64, 10.01], [9.78, 5.33, 10.88], [6.18, 4.3, 7.91], [4.67, 2.12, 4.34], [0.44, 5.66, 5.49], [0.65, 1.03, 6.88], [7.42, 8.37, 4.33], [7.31, 3.5, 3.01], [9.13, 10.45, 9.12], [3.59, 7.78, 6.3], [0.85, 2.77, 2.02], [3.11, 0.62, 6.78]], "Ba": [[7.78, 0.45, 4.29], [4.41, 4.43, 1.26], [9.36, 3.76, 6.36], [5.98, 5.31, 4.93], [0.02, 8.32, 10.93], [4.37, 1.69, 9.77], [7.79, 7.09, 1.52]], "O": [[1.19, 9.67, 2.47], [6.19, 10.14, 6.21], [10.82, 8.72, 4.35], [1.18, 6.42, 4.51], [5.03, 2.82, 5.43], [3.55, 10.79, 2.99], [5.05, 0.8, 4.17], [2.28, 0.18, 0.81], [3.96, 2.66, 3.3], [1.97, 1.02, 9.92], [1.65, 6.76, 9.27], [0.41, 3.05, 0.74], [3.99, 6.47, 9.4], [6.49, 7.99, 5.31], [5.11, 7.08, 1.18], [5.39, 3.17, 7.8], [10.42, 6.24, 5.52], [0.26, 1.75, 2.75], [3.6, 1.84, 7.1], [2.46, 7.91, 7.02], [3.97, 4.21, 10.13], [5.86, 5.16, 8.94], [9.43, 8.5, 6.54], [9.82, 0.87, 1.34], [10.5, 11.06, 3.27], [9.12, 1.23, 6.2], [2.65, 6.83, 0.03], [10.13, 8.76, 1.77], [9.36, 4.32, 0.48], [7.13, 4.62, 7.03], [10.05, 2.0, 10.37], [8.74, 11.29, 8.15], [5.72, 2.37, 0.45], [8.01, 3.45, 4.16], [5.41, 0.47, 1.85], [9.46, 6.6, 10.89], [3.27, 4.83, 3.93], [9.62, 9.19, 8.85], [5.86, 1.03, 6.83], [2.86, 7.07, 2.59], [9.09, 10.82, 10.45], [1.0, 5.71, 6.86], [10.95, 0.38, 7.5], [3.25, 9.12, 0.97], [1.89, 3.49, 2.48], [4.72, 8.36, 6.81], [0.47, 2.32, 6.43], [8.48, 7.42, 4.31], [6.95, 2.19, 2.49], [11.33, 8.0, 7.89], [2.17, 2.8, 4.82], [10.72, 4.63, 10.05], [1.79, 0.31, 6.74], [0.31, 4.25, 5.13], [3.98, 10.91, 6.56], [7.3, 9.31, 3.44], [3.69, 7.08, 5.11], [0.22, 11.15, 11.04], [6.76, 4.64, 2.5]], "Si": [[10.52, 3.37, 11.1], [2.68, 6.34, 4.03], [10.95, 9.49, 2.92], [3.6, 7.55, 1.21], [10.12, 0.55, 11.12], [2.53, 10.29, 1.83], [9.86, 7.69, 5.15], [1.29, 7.03, 7.69]]}}, "density": {"method": "The volume that VASP's r²SCAN+rVV10 gave after the learned potential's quench.", "known_error": "It was 4% from the measured density (root mean square) in 45 oxide glasses and dense films.", "g_per_cm3": 2.72}, "thermal_conductivity": {"method": "Calculated by the harmonic theory of Allen and Feldman, in r²SCAN+rVV10 without spin, by our plane-wave PAW DFT code. That relaxed the cell's atoms again at its volume, to 0.003 eV/Å, and found its force constants by perturbation theory, at 500 eV and Γ. They were interpolated to 4×4×4 wavevectors, with the long-ranged forces of the Born charges. A mode's diffusivity sums its couplings to the others by the heat flux, and we gave that sum's delta function a Gaussian's standard deviation of 1.8 meV, which is four spacings of the lower half of the modes. The modes have Bose–Einstein statistics, and the structure is frozen at every temperature. Anharmonicity, the long free paths of sound waves, any electrons' heat and a film's interfaces are left out.", "known_error": "It usually reads low, and it failed its check on films. For about 55 bulk oxide glasses at room temperature, it gave a median 0.8 of the measured value, and 0.65 to 1.1 for eight in ten. About a quarter of those were measured as diffusivities, which we multiplied by our own heat capacities. For 19 oxide and nitride films the median was 0.8 too, but that range was 0.5 to 1.6, and it predicted the changes between one laboratory's films no better than assuming none. In–Zn and In–Ga–Zn oxides read 0.45 to 0.75, and no oxide of Hf or Zr could be checked. Other temperatures are nearly unchecked, and the cold values can be much lower still, as Si₃N₄'s was at 100 K.", "cautions": ["Some of these results are doubtful; see the notes after them."], "at_300_k_w_per_m_k": 0.442, "along_x_y_and_z_at_300_k_w_per_m_k": [0.377, 0.471, 0.478], "by_temperature_w_per_m_k": {"100 K": 0.247, "150 K": 0.315, "200 K": 0.366, "250 K": 0.408, "300 K": 0.442, "400 K": 0.495, "500 K": 0.533, "600 K": 0.56}, "notes_on_the_results": {"cautions": ["In this cell, some interpolated modes away from Γ are imaginary, and are left out."]}}, "dielectric_response": {"method": "Perturbation theory in r²SCAN+rVV10 by our DFT code, on a shifted 2×2×2 mesh, with the ions' part from the harmonic modes at Γ. One soft mode can dominate that part in a cell.", "known_error": "These weren't themselves checked against measurements. In 356 oxide cells both constants were a median 2% above those of a method in VASP, whose static constant erred by about 25% against measured oxides. That one was 1.6 to 1.8 times too high for five of nine films with much La or Zr, and only 0.4 to 0.6 of the four highest measured constants, those of Nb₂O₅, SrTa₂O₆, LaLuO₃ and a bismuth borate.", "electronic_dielectric_constant": 2.29, "static_dielectric_constant": 5.43, "mean_born_charges_e": {"B": 2.16, "Ba": 2.55, "O": -1.61, "Si": 3.17}}, "run_times": ["r²SCAN+rVV10 relaxation, perturbation theory with a field and Allen–Feldman sums in our DFT code (98 atoms): 458 s on 16 vCPUs (AMD EPYC)."]}